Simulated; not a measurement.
{"formula": "Y3Al5O12", "space_group": "Ia-3d", "property": "a dopant's or impurity's charge states, levels and formation energy", "of": {"defect": "K on Y's site"}, "series": ["Guests on Y's site in Y3Al5O12 (Ia-3d)", "K on Y's site in different crystals"], "results": {"r²SCAN": {"method": {"name": "r²SCAN supercell at one k-point, searched from several starting structures in PBEsol, corrected for its size, and set against HSE06's band edges, with the energies of the states that are stable or nearly so from a larger supercell of 160 atoms", "program": "VASP 6.6.1 for the supercells and the alignment of the band edges, and our DFT code for the host's permittivities, gap in HSE06 and competing phases, with our own scripts for the search, the relaxations and the size correction", "known_error": "As it's run here, against 16 measured levels of s and p elements on a site (12 in Si or Ge), this method was 0.09 eV off on average, or 7% of the gap (34% at worst), where guessing mid-gap is 31% off. That passed our mark. It gave no value for 2 more. The tests of the method as it's run here weren't blind: the calculation, and our rules for which values count, were refined after results on those cases had been seen, though nothing was fitted to them. Localised holes have come out as much as 0.8 eV too deep, which for Zn in Ga₂O₃ was 108% of the measured depth. Formation energies were checked only for 8 interstitial 3d metals in Si, and were 0.43 eV (16%) from measured ones on average, and mostly too low.", "formation_energies": "They are VASP's, all shifted by under 0.01 eV, which is our DFT code's difference from it on single points at a charge of −2, each with its own elements. That is because VASP's PAW files here are lighter."}, "values": {"host_band_gap_in_HSE06_eV": 6.25, "stable_charges": [0, -1, -2], "further_charges_may_be_stable": true, "transition_levels": [{"charges": "0/-1", "above_valence_band_eV": null, "below_conduction_band_eV": null}, {"charges": "-1/-2", "rests_on": "the carrier's orbital in the distorted cell without it, which avoids self-interaction", "above_valence_band_eV": 2.12, "below_conduction_band_eV": 4.14, "kind": "hole localised at the defect"}], "formation_energy_with_fermi_level_at_valence_band_top_eV": {"0": null, "-1": 5.63, "-2": 7.75}, "formation_energy_with_fermi_level_in_mid_gap_eV": 1.5, "growth_for_these_energies": {"favours_the_defect": "most", "chemical_potentials_from_elements_at_0_K_eV": {"K": -2.39, "Y": -8.37}, "in_equilibrium_with": ["O₂ gas at 1000 K and 1 bar", "solid KAlO₂ from the Materials Project", "solid KAl₁₁O₁₇ from the Materials Project"]}, "unpaired_electrons": {"-1": 1, "-2": 0}, "capture_of_a_carrier": {"charge_before": -1, "captures": "electron", "zero_phonon_line_eV": 4.14, "relaxation_energy_eV": 1.25, "mean_phonon_energy_meV": 67, "huang_rhys_factor": 18.6, "classical_barrier_to_nonradiative_capture_eV": 1.67, "emission_peak_if_radiative_eV": 2.89, "emission_width_at_300_K_eV": 0.73}}, "bader_charges": {"method": "Bader's partition of r²SCAN's density in our DFT code, on VASP's structures and spins, in units of e. They are usually much smaller than formal charges.", "by_the_cell's_charge": {"−2": {"guest": 0.79, "atom_that_it_replaces": 2.25, "nearest_neighbours": [{"element": "Al", "count": 2, "mean_charge": 2.56, "in_the_perfect_crystal": 2.57}, {"element": "O", "count": 8, "mean_charge": -1.65, "in_the_perfect_crystal": -1.64}]}}}, "second_code": {"method": "Our DFT code repeated the stable states in r²SCAN as single points on VASP's structures and spins, with its own PAW files and its own energies of the elements. It then searched each for a lower electronic state, with the spin free and the atoms held. The structures, the band edges, any change in a larger supercell and any hydrogen-like estimate are taken from the first calculation, so those aren't checked. For a localised carrier only the closed shell at its structure was repeated, since its energy is taken from that.", "levels_above_valence_band": {"(−1/−2)": {"VASP_eV": 2.12, "dft_eV": 2.1, "difference_as_percent_of_the_gap": -0.2}}, "formation_energy_from_the_elements_in_mid_gap": {"VASP_eV": 7.48, "dft_eV": 7.47, "difference_as_percent": 0.0}, "search_by_charge": {"−2": "It found no state more than 0.05 eV lower."}}}, "HSE06": {"method": {"name": "HSE06 supercell at one k-point, with the atoms relaxed from where r²SCAN left them after a search in PBEsol, and also from where the other hybrid did, and from its own state with a further hole, and corrected for its size, with r²SCAN's changes of energy in a larger supercell of 160 atoms", "program": "Our DFT code, after the semilocal runs in VASP 6.6.1, with our own scripts for the search, the relaxations and the size correction", "known_error": "As it's run here, against 18 measured levels of s and p elements on a site (13 in Si or Ge), this method was 0.08 eV off on average, or 9% of the gap (36% at worst), and mostly too high, where guessing mid-gap is 32% off. That passed our mark. The tests of the method as it's run here weren't blind: the calculation, and our rules for which values count, were refined after results on those cases had been seen, though nothing was fitted to them. It usually binds a localised hole less deeply than the study in r²SCAN does."}, "values": {"host_band_gap_eV": 6.28, "stable_charges": [1, 0, -1, -2], "further_charges_may_be_stable": true, "transition_levels": [{"charges": "+1/0", "above_valence_band_eV": 0.57, "below_conduction_band_eV": 5.71}, {"charges": "0/-1", "above_valence_band_eV": 1.1, "below_conduction_band_eV": 5.18}, {"charges": "-1/-2", "above_valence_band_eV": 1.41, "below_conduction_band_eV": 4.87}], "capture_of_a_carrier": {"charge_before": -1, "captures": "electron", "zero_phonon_line_eV": 4.87, "relaxation_energy_eV": 1.26, "mean_phonon_energy_meV": 67, "huang_rhys_factor": 18.9, "classical_barrier_to_nonradiative_capture_eV": 2.58, "emission_peak_if_radiative_eV": 3.61, "emission_width_at_300_K_eV": 0.74}}}, "DD-RSH-CAM": {"method": {"name": "DD-RSH-CAM supercell at one k-point, with the atoms relaxed from where r²SCAN left them after a search in PBEsol, and also from where the other hybrid did, and from its own state with a further hole, and corrected for its size, with r²SCAN's changes of energy in a larger supercell of 160 atoms", "program": "Our DFT code, after the semilocal runs in VASP 6.6.1, with our own scripts for the search, the relaxations and the size correction", "known_error": "As it's run here, against 16 measured levels of s and p elements on a site (13 in Si or Ge), this method was 0.10 eV off on average, or 10% of the gap (42% at worst), and mostly too high, where guessing mid-gap is 31% off. That passed our mark. It gave no value for 2 more. The tests of the method as it's run here weren't blind: the calculation, and our rules for which values count, were refined after results on those cases had been seen, though nothing was fitted to them. Localised holes have come out over 1 eV too deep, which for Li in MgO is over 150% of the measured depth."}, "values": {"host_band_gap_eV": 8.08, "stable_charges": [1, 0, -1, -2], "further_charges_may_be_stable": true, "transition_levels": [{"charges": "+1/0", "above_valence_band_eV": 1.89, "below_conduction_band_eV": 6.19}, {"charges": "0/-1", "above_valence_band_eV": 2.57, "below_conduction_band_eV": 5.51}, {"charges": "-1/-2", "above_valence_band_eV": 2.85, "below_conduction_band_eV": 5.23}], "capture_of_a_carrier": {"charge_before": -1, "captures": "electron", "zero_phonon_line_eV": 5.23, "relaxation_energy_eV": 1.51, "mean_phonon_energy_meV": 67, "huang_rhys_factor": 22.5, "classical_barrier_to_nonradiative_capture_eV": 2.3, "emission_peak_if_radiative_eV": 3.72, "emission_width_at_300_K_eV": 0.81}}}}, "agreement": "The functionals r²SCAN, HSE06 and DD-RSH-CAM agree that this defect can turn negative (an acceptor level), but not on whether it can also turn positive (a donor level): in r²SCAN it is stable at a charge of 0, −1 and −2; in HSE06 and DD-RSH-CAM at +1, 0, −1 and −2. A level counts here however deep it is, and needn't dope the crystal. Further charges may be stable in each. Of the levels that can be compared, (+1/0) differs most: HSE06 and DD-RSH-CAM put it 9% and 23% of the way up their gaps, and differ by 14% of the gap. Levels that aren't settled in r²SCAN are left out of this comparison, and may differ more. These results aren't independent: the hybrids start from r²SCAN's structures and spins, from each other's, or from their own with a further hole, and try no other charge, and r²SCAN takes HSE06's band edges. At a charge of +1 their spins differ, with a net moment of 1 μB in r²SCAN, 3 μB in HSE06 and 3 μB in DD-RSH-CAM.", "formation_energy_from_the_elements_in_mid_gap": {"about": "The guest comes from its element at 0 K, and any atom that it replaces returns to its own, so no compound limits their chemical potentials. The Fermi level is in the middle of HSE06's gap, and each method has its own lowest charge there. The elements have r²SCAN's structures and magnetic orders in each method, but for weak moments and moves worth under 0.05 eV, and any change that r²SCAN found in a larger supercell is added in each, unless the notes on HSE06 say otherwise. Unless it's noted otherwise, the r²SCAN and rev-vdW-DF2 values are VASP's, shifted by our DFT code's difference from it on single points in r²SCAN. The HSE06 value comes from the same code and supercells as its levels, with no dispersion forces. The rev-vdW-DF2 value comes from single points in VASP on r²SCAN's structures and spins, at each charge within 0.5 eV of the lowest in r²SCAN. HSE06's and rev-vdW-DF2's formation energies haven't been checked against measurements. HSE06's value rests on elemental Y, and a hybrid is poorly suited to a metal with partly filled d bands.", "r²SCAN": {"program": "VASP, shifted towards our DFT code", "charge": -2, "energy_eV": 7.47}, "HSE06": {"program": "our DFT code", "charge": -2, "energy_eV": 7.56, "by_charge_with_fermi_level_at_valence_band_top_eV": {"+1": 10.76, "0": 11.33, "−1": 12.43, "−2": 13.84}}, "rev-vdW-DF2": {"program": "VASP, shifted towards our DFT code", "charge": -2, "energy_eV": 7.1}, "agreement": {"on_the_sign": "they agree", "spread_eV": 0.46, "spread_as_percent_of_the_mean_size": 6}}, "explaining_quantities": {"about": "These are for the first supercell, and the charges that came out stable, except those whose energy is only an estimate. Each functional relaxes from the last one's structure, and stops once it's predicted to gain under 8 meV more (16 in r²SCAN, after its first step), so distances may be a few hundredths of an Å off its own minimum, or still the last one's. One k-point can split bonds that should be equal, by as much as 6% for a soft centre in a narrow gap, and so a splitting of that size doesn't show a real distortion. A guest's move off its site may be false too. Orbitals are Kohn–Sham ones at the supercell's one k-point, which misses the band edges, and count from that functional's own valence-band top with no correction for the cell's charge, so they aren't transition levels. The nearest atoms needn't all be bonded.", "host_band_edges_on_r²SCAN's_structure_with_the_mean_potentials_aligned": {"r²SCAN": {"valence_band_top_eV": 0.0, "conduction_band_bottom_eV": 5.12}, "HSE06": {"valence_band_top_eV": -0.83, "conduction_band_bottom_eV": 5.42}}, "host_static_permittivity_in_r²SCAN_principal_values": [11.2, 11.2, 11.2], "r²SCAN": {"moments_and_shares": "within VASP's atomic spheres", "nearest_atoms_of_the_replaced_atom_Å": {"O": [2.31, 2.31, 2.31, 2.31, 2.44, 2.44, 2.44, 2.44]}, "by_charge": {"-1": {"nearest_atoms_Å": {"O": [2.48, 2.48, 2.48, 2.48, 2.58, 2.6, 2.6, 2.6], "Al": [2.97, 3.07]}, "guest_off_its_site_Å": 0.01, "largest_move_of_a_host_atom_Å": 0.19, "percent_of_the_trapped_carrier_on_the_guest": 5}, "-2": {"no_atom_moved_in_this_functional": true, "nearest_atoms_Å": {"O": [2.5, 2.5, 2.5, 2.5, 2.61, 2.61, 2.61, 2.61], "Al": [2.98, 2.98]}, "guest_off_its_site_Å": 0.0, "largest_move_of_a_host_atom_Å": 0.19, "the_cell's_moment_μB": 0, "highest_filled_orbital": {"eV": 0.52, "percent_on_the_guest": 2}, "lowest_empty_orbital": {"eV": 5.43, "percent_on_the_guest": 0}}}}, "HSE06": {"moments_and_shares": "Hirshfeld's and Voronoi's, in our DFT code", "nearest_atoms_of_the_replaced_atom_Å": {"O": [2.3, 2.3, 2.31, 2.31, 2.44, 2.44, 2.44, 2.44]}, "by_charge": {"+1": {"nearest_atoms_Å": {"O": [2.44, 2.46, 2.49, 2.51, 2.55, 2.57, 2.59, 2.81]}, "guest_off_its_site_Å": 0.05, "largest_move_of_a_host_atom_Å": 0.33, "the_cell's_moment_μB": 3, "moment_on_the_guest_μB": 0.05, "highest_filled_orbital": {"eV": 0.0, "percent_on_the_guest": 1}, "lowest_empty_orbital": {"eV": 1.79, "percent_on_the_guest": 2}}, "0": {"nearest_atoms_Å": {"O": [2.46, 2.47, 2.5, 2.51, 2.59, 2.6, 2.6, 2.6], "Al": [3.05, 3.06]}, "guest_off_its_site_Å": 0.01, "largest_move_of_a_host_atom_Å": 0.21, "the_cell's_moment_μB": 2, "moment_on_the_guest_μB": 0.04, "highest_filled_orbital": {"eV": 0.11, "percent_on_the_guest": 1}, "lowest_empty_orbital": {"eV": 1.79, "percent_on_the_guest": 3}}, "-1": {"nearest_atoms_Å": {"O": [2.47, 2.48, 2.49, 2.5, 2.59, 2.6, 2.61, 2.61], "Al": [2.98, 3.07]}, "guest_off_its_site_Å": 0.02, "largest_move_of_a_host_atom_Å": 0.22, "the_cell's_moment_μB": 1, "moment_on_the_guest_μB": 0.02, "highest_filled_orbital": {"eV": 0.29, "percent_on_the_guest": 2}, "lowest_empty_orbital": {"eV": 1.82, "percent_on_the_guest": 3}}, "-2": {"no_atom_moved_in_this_functional": true, "nearest_atoms_Å": {"O": [2.5, 2.5, 2.5, 2.5, 2.61, 2.61, 2.61, 2.61], "Al": [2.98, 2.98]}, "guest_off_its_site_Å": 0.0, "largest_move_of_a_host_atom_Å": 0.19, "the_cell's_moment_μB": 0, "highest_filled_orbital": {"eV": 0.48, "percent_on_the_guest": 2}, "lowest_empty_orbital": {"eV": 6.62, "percent_on_the_guest": 0}}}}, "DD-RSH-CAM": {"moments_and_shares": "Hirshfeld's and Voronoi's, in our DFT code", "nearest_atoms_of_the_replaced_atom_Å": {"O": [2.3, 2.3, 2.3, 2.3, 2.46, 2.46, 2.46, 2.46]}, "by_charge": {"+2": {"is_settled": false, "nearest_atoms_Å": {"O": [2.34, 2.4, 2.41, 2.44, 2.44, 2.56, 2.7, 2.72]}, "guest_off_its_site_Å": 0.35, "largest_move_of_a_host_atom_Å": 1.8, "the_cell's_moment_μB": 2, "moment_on_the_guest_μB": 0.04, "highest_filled_orbital": {"eV": 0.13, "percent_on_the_guest": 0}, "lowest_empty_orbital": {"eV": 4.68, "percent_on_the_guest": 1}}, "+1": {"nearest_atoms_Å": {"O": [2.45, 2.46, 2.47, 2.49, 2.56, 2.57, 2.63, 2.79]}, "guest_off_its_site_Å": 0.08, "largest_move_of_a_host_atom_Å": 0.26, "the_cell's_moment_μB": 3, "moment_on_the_guest_μB": 0.06, "highest_filled_orbital": {"eV": -0.03, "percent_on_the_guest": 1}, "lowest_empty_orbital": {"eV": 4.3, "percent_on_the_guest": 2}}, "0": {"nearest_atoms_Å": {"O": [2.46, 2.46, 2.48, 2.48, 2.62, 2.62, 2.62, 2.62], "Al": [3.07, 3.07]}, "guest_off_its_site_Å": 0.0, "largest_move_of_a_host_atom_Å": 0.19, "the_cell's_moment_μB": 2, "moment_on_the_guest_μB": 0.05, "highest_filled_orbital": {"eV": 0.07, "percent_on_the_guest": 1}, "lowest_empty_orbital": {"eV": 4.59, "percent_on_the_guest": 4}}, "-1": {"nearest_atoms_Å": {"O": [2.48, 2.48, 2.48, 2.49, 2.62, 2.62, 2.63, 2.63], "Al": [2.98, 3.09]}, "guest_off_its_site_Å": 0.01, "largest_move_of_a_host_atom_Å": 0.21, "the_cell's_moment_μB": 1, "moment_on_the_guest_μB": 0.03, "highest_filled_orbital": {"eV": 0.32, "percent_on_the_guest": 2}, "lowest_empty_orbital": {"eV": 4.67, "percent_on_the_guest": 4}}, "-2": {"nearest_atoms_Å": {"O": [2.49, 2.49, 2.49, 2.49, 2.63, 2.63, 2.63, 2.63], "Al": [2.99, 2.99]}, "guest_off_its_site_Å": 0.0, "largest_move_of_a_host_atom_Å": 0.2, "the_cell's_moment_μB": 0, "highest_filled_orbital": {"eV": 0.47, "percent_on_the_guest": 2}, "lowest_empty_orbital": {"eV": 8.44, "percent_on_the_guest": 0}}}}}, "structure": {"host": {"relaxed_in": "r²SCAN", "relaxed_by": "our DFT code", "cell": {"a": 12.01}, "sites": [["Y", "24c", 0.125, 0, 0.25], ["Al", "16a", 0, 0, 0], ["Al", "24d", 0.375, 0, 0.25], ["O", "96h", 0.0307, 0.0504, 0.649]], "starting_structure": "a measured one from the Crystallography Open Database"}, "defect_in_r²SCAN": {"supercell_vectors_Å": [[6.005, 6.005, -6.005], [6.005, 6.005, 6.005], [6.005, -6.005, -6.005]], "the_16_nearest_atoms_from_the_guest_by_charge_Å": {"-1": [["O", -2.0, 0.66, -1.31], ["O", 2.0, 1.29, -0.68], ["O", -2.05, -0.64, 1.25], ["O", 2.01, -1.3, 0.66], ["O", 0.26, 0.36, 2.54], ["O", -0.27, 2.56, 0.35], ["O", -0.28, -2.56, -0.37], ["O", 0.28, -0.37, -2.56], ["Al", 2.97, -0.01, -0.01], ["Al", -3.06, 0.04, -0.12], ["Al", 1.51, 2.99, -0.02], ["Al", 1.51, -2.99, -0.01], ["Al", -1.49, 0.0, -3.01], ["Al", -1.46, 0.02, 3.08], ["Y", 1.51, -1.5, 2.93], ["Y", 1.5, 1.47, -2.96]], "-2": [["O", -2.03, 0.67, -1.3], ["O", -2.03, -0.67, 1.3], ["O", 2.03, 1.3, -0.67], ["O", 2.03, -1.3, 0.67], ["O", -0.27, -2.57, -0.37], ["O", -0.27, 2.57, 0.37], ["O", 0.28, 0.37, 2.57], ["O", 0.28, -0.37, -2.57], ["Al", -2.98, 0.0, 0.0], ["Al", 2.98, 0.0, 0.0], ["Al", -1.5, -0.01, 2.99], ["Al", -1.5, 0.01, -2.99], ["Al", 1.5, -3.0, 0.01], ["Al", 1.51, 2.99, -0.01], ["Y", -1.5, 2.96, -1.48], ["Y", 1.5, -1.48, 2.96]]}}}, "notes": {"on all the methods": ["Charges from +2 to −2 were calculated, in a supercell of 80 atoms whose images lie 10.4 Å apart. There, at one mean-value k-point, away from Γ, VASP relaxed 54 defect structures with PBEsol, and then, with r²SCAN, the best at each charge that the defect held. A relaxation stops, often at its first step in the second functional, once it is predicted to gain under 4 meV more in the first or 8 meV in the second (16 after its first step), and that gain is counted. One that runs out of steps may have up to 50 meV left. The size correction (after Kumagai and Oba) uses a static permittivity of 11.2. Of the structures in PBEsol, 24 began from random distortions, at charges of +2, 0, −1 and −2, and eleven of these came to no usable end. Where PBEsol left other forms near the best there, the lowest few were relaxed in r²SCAN too. That stage found no clearly lower state that is counted. Afterwards the best structure was relaxed again in r²SCAN with another net moment: 3 μB at +1. Such starting structures were picked by the spins that a hybrid or a second code had found in a first pass, by close d orbitals, or by the next charge's new spin. That gave no clearly lower state that is counted. With 3 μB at +1 it ended 0.22 eV lower in the first supercell, but that state couldn't be counted, so r²SCAN's energy at that charge isn't settled.", "Only the nearest neighbours are listed, so longer bonds may be left out.", "Every value leaves out spin–orbit coupling, which in r²SCAN hardly changes the host's gap.", "The host was relaxed with its symmetry kept. On a coarser k-mesh that both codes took, VASP's gap with the supercell's PAW files differs from our DFT code's in HSE06 by +0.012 eV (+0.2%).", "DD-RSH-CAM's share of exact exchange comes from the electronic permittivity in r²SCAN, and wasn't made self-consistent. Fitted to the screening in the random-phase approximation on r²SCAN's bands, its inverse range is 1.45 Å⁻¹.", "The search can still miss a lower structure. In 91 settled defects of a random sample, twelve further random starting structures at each charge that they held lowered the least energy at some Fermi level by over 0.1 eV in 11, in r²SCAN's first supercell. The median of those falls was 0.4 eV (17% of the gap), and the largest 1.9 eV. Counting unstable charges too, 27 of 424 states fell by over 0.1 eV. This record's values include no such further random structures.", "To scale any error here, 0.1 eV is 1.6% of this crystal's gap in HSE06. The tests and other runs of ours that the methods' notes cite mostly used earlier builds of the programs."], "on r²SCAN": ["Aligned by the mean electrostatic potential, HSE06's valence-band top lies 0.83 eV below r²SCAN's, and its conduction-band bottom 0.31 eV above r²SCAN's, whose gap is 5.12 eV with the supercell's settings. Unless it is said below, a deep level stays put while those edges move, so its depth changes by that edge's shift.", "With r²SCAN, VASP also relaxed the states that are stable or nearly so in a larger supercell, of 160 atoms whose images lie 12.0 Å apart, and corrected them likewise. That changed their energies by −0.01 eV at −1 with the hole trapped and −0.05 eV at −2. The results include those changes, while the structures and the relaxation that follows a capture are the first cell's. Any other charge takes the change of the nearest one that was repeated without a trapped carrier. Counting from the valence-band top, the first cell alone gave (0/−1) not settled; (−1/−2) at 2.16 eV.", "The level (0/−1) isn't given: a further hole may well be held like the one before it, but this method can't show how deeply. At the level (−1/−2) the hole is localised on a single O (one with 2 Al, 1 K and 1 Y neighbours). Its energy is taken from the orbital that it empties, in the distorted cell with that orbital filled, since r²SCAN would spread it out, and moves with the valence-band top from r²SCAN to HSE06. It isn't known whether the defect can turn positive.", "At a charge of −2, it has 8 O at 2.50 to 2.61 Å and 2 Al at 2.98 Å, where Y had 8 O at 2.31 to 2.44 Å and 2 Al at 3.00 Å. At a charge of −1 the defect has the localised hole. 77% of its orbital is on one O. The O's 2 bonds to Al, of 1.75 to 1.89 Å, lengthen by between 0.08 and 0.15 Å, its bond to Y, of 2.35 Å, lengthens by 0.20 Å, and its bond to K, of 2.50 Å, shortens by 0.02 Å.", "At a charge of −1 the defect can capture an electron from the conduction-band bottom, which frees 4.14 eV. The atoms then move, by 2.1 amu^½ Å in mass-weighted distance, and give 1.25 eV to phonons, so the emission peaks at 2.89 eV. Of that relaxation, 0.41 eV is the correction for the cell's size, mostly for the ions' polarisation beyond it. The motion and its forces are only those within the cell. By the forces that set off that motion, the phonons' mean energy is 67 meV, and so the Huang–Rhys factor is 19. That makes the band 0.68 eV wide at half its height in the cold, and 0.73 eV at 300 K. The two states' parabolas cross 1.7 eV up, which is the classical barrier to capture without light. Any error in HSE06's gap passes into these energies. Stiff modes rule the phonons' mean energy, so the Huang–Rhys factor is a lower bound. The electron is taken from its band's edge, though by this method it first traps itself in this crystal, by perhaps 0.25 eV, which would lower the zero-phonon line by as much. In our tests of an earlier version of this method in GaN, emission peaks were 0.15 to 0.9 eV too low, or 4 to 26% of its gap.", "These further numbers aren't settled. A state at a charge of 0 isn't counted, since this method can't put a further, loosely held hole on the same footing as the trapped first one. If it is counted, then by r²SCAN's own states, at +2, +1, 0, −1 and −2, without the trapped one, (0/−1) lies 1.20 eV above the valence-band top.", "By this method a hole also traps itself in the perfect crystal, by 0.66 eV, so no more than the rest of its depth binds it to the defect.", "These numbers aren't settled, and are only for information. With the Fermi level at the valence-band top, the formation energy came out at 5.93 eV at a charge of +1 and 5.42 eV or less at 0. A bound isn't a run's energy, but that of the next charge with a weakly bound carrier added.", "O₂ is taken as no richer than at 1000 K and 1 bar, and all else is at 0 K. With the Fermi level less than 2.38 eV below the conduction-band bottom its energy is below zero, so it would form until it had pushed the Fermi level back.", "HSE06 often makes so wide a gap too narrow, by a few tenths of an eV or, in the widest, by over 2 eV, so levels may lie further from one edge or both than is given, and one just inside the true gap may be missed. The edges' error also passes into the formation energies of charged states, and of those with a shallow or localised carrier.", "The chemical potentials rest on energies at 0 K in r²SCAN, by our DFT code, of the elements, the host and any competing phases, each relaxed within its symmetry and searched for lower magnetic states in small cells. Those phases were picked from lists of known and predicted crystals by earlier calculations and learned potentials' estimates, so one may have been missed. Unmeasured cells that seem to be only the host with a little of the guest weren't counted.", "The potentials depend on a compound of which our lists have no measured structure. If it isn't really so stable, the defect would usually cost less."], "on HSE06": ["Our DFT code then relaxed the perfect cell and ten of the defect's structures in HSE06, on the same lattice. The perfect cell's atoms moved by up to 0.01 Å, which gained 0.02 eV, and the defect's structures were given the same moves beforehand. The valence-band top and the gap of 6.28 eV are HSE06's by our DFT code for the crystal's own cell, whose atoms were relaxed likewise, but on a k-mesh and with its symmetry kept. That widened the gap by 0.03 eV.", "At each structure's end our DFT code searched for a lower electronic state, with the net spin free. The atoms were held in that search, so it can miss a state that is lower only once they have moved. For the states that count it found none more than 0.03 eV lower.", "At a charge of +2 the defect was also relaxed from the structure and spin that it first had in DD-RSH-CAM, which gave no clearly lower state that it holds tightly. At a charge of 0 the defect was also relaxed from the structure and spin that it first had in DD-RSH-CAM, which gave no clearly lower state that it holds tightly. At a charge of 0 the defect was also relaxed from this hybrid's state at a charge of −1, with a further hole put on another O nearby, which gave the state that counts, whose gain on relaxing is from there. It takes the larger supercell's change at −1, whatever is said of its own charge. At a charge of +1 the defect was also relaxed from this hybrid's state at a charge of 0, with a further hole put on another O nearby, which gave the state that counts, whose gain on relaxing is from there. It takes the larger supercell's change at 0, whatever is said of its own charge.", "With r²SCAN, VASP also relaxed the states that are stable or nearly so in a larger supercell, of 160 atoms whose images lie 12.0 Å apart, and corrected them likewise. That changed their energies by −0.01 eV at −1 and −0.05 eV at −2. HSE06 wasn't run in that cell, and its energies at those charges are given the same changes. Any other charge takes the change of the nearest one that was repeated without a trapped carrier. Where its own hole is spread and not trapped, that state takes the change of the one without it.", "As the Fermi level rises through the gap, the defect's charge goes from +1 to 0, then −1, then −2. (+1/0) lies 0.57 eV above the valence-band top and 5.71 eV below the conduction-band bottom. (0/−1) lies 1.10 eV above the valence-band top and 5.18 eV below the conduction-band bottom. (−1/−2) lies 1.41 eV above the valence-band top and 4.87 eV below the conduction-band bottom.", "Counting from the valence-band top, the study from r²SCAN's energies, in HSE06's gap of 6.25 eV on r²SCAN's structure, has (0/−1) not settled; (−1/−2) at 2.12 eV. That study's energy at a charge of −1 isn't plain r²SCAN's, whose self-interaction tends to spread a carrier. The trapped hole's energy is taken from its orbital, as calculated in the same structure without that carrier.", "At a charge of −2, it has 8 O at 2.50 to 2.61 Å and 2 Al at 2.98 Å, where Y had 8 O at 2.30 to 2.44 Å and 2 Al at 3.00 Å. At a charge of −1, with one unpaired electron and 74% of the atoms' spin on one O, it has 8 O at 2.47 to 2.61 Å and 1 Al at 2.98 Å, where Y had 8 O at 2.30 to 2.44 Å and 1 Al at 3.00 Å. At a charge of 0, with two unpaired electrons and 75% of the atoms' spin on two O, it has 8 O at 2.46 to 2.60 Å, where Y had 8 O at 2.30 to 2.44 Å. At a charge of +1, with three unpaired electrons and 71% of the atoms' spin on three O, it has 8 O at 2.44 to 2.81 Å, where Y had 8 O at 2.30 to 2.44 Å.", "The defect's own relaxation in HSE06 gained 0.30 eV at +2, 0.75 eV at +1, 0.68 eV at 0, 0.28 eV at −1 and 0.00 eV at −2. With self-interaction taken out, the study in r²SCAN traps a hole 2.12 eV from the valence-band top, at a charge of −1. Methods can differ by half an eV or more on such a carrier, even on one structure.", "At a charge of −1 the defect can capture an electron from the conduction-band bottom, which frees 4.87 eV. The atoms then move, by 2.1 amu^½ Å in mass-weighted distance, and give 1.26 eV to phonons, so the emission peaks at 3.61 eV. Of that relaxation, 0.37 eV is the correction for the cell's size, mostly for the ions' polarisation beyond it. The motion and its forces are only those within the cell. By the forces that set off that motion, the phonons' mean energy is 67 meV, and so the Huang–Rhys factor is 19. That makes the band 0.68 eV wide at half its height in the cold, and 0.74 eV at 300 K. The two states' parabolas cross 2.6 eV up, which is the classical barrier to capture without light. Any error in HSE06's gap passes into these energies. Stiff modes rule the phonons' mean energy, so the Huang–Rhys factor is a lower bound. This hybrid's light, as it's calculated here, wasn't checked against measurement.", "HSE06 often makes so wide a gap too narrow, by a few tenths of an eV or, in the widest, by over 2 eV, so levels may lie further from one edge or both than is given, and one just inside the true gap may be missed.", "The search can miss holes that are trapped on separate anions, and the hybrid was given a further start for them only where its notes say so, on one choice of atoms. So a state with several holes may lie lower than any here, by some tenths of an eV or more, which would move or add levels on the valence band's side.", "A further hole began with its spin parallel to the others. "], "on DD-RSH-CAM": ["Our DFT code then relaxed the perfect cell and nine of the defect's structures in DD-RSH-CAM, on the same lattice. The perfect cell's atoms moved by up to 0.02 Å, which gained 0.08 eV, and the defect's structures were given the same moves beforehand. The valence-band top and the gap of 8.08 eV are DD-RSH-CAM's by our DFT code for the crystal's own cell, whose atoms were relaxed likewise, but on a k-mesh and with its symmetry kept. That widened the gap by 0.01 eV. DD-RSH-CAM's share of exact exchange falls from 100% at short range to 29% at long range, which is the inverse of the crystal's electronic permittivity, and is half way between at 0.3 Å.", "At a charge of +2, some of the holes are in a bond between the host's own O atoms. In DD-RSH-CAM the lowest such bond that we found in the perfect crystal, calculated likewise, has its own level (+2/0) 1.56 eV above the valence-band top. The defect's state in DD-RSH-CAM lies 0.75 eV higher than it would with such holes in such bonds far away (by that bond's energy in the first supercell), so they are taken as the host's, and that method counts no charge from +2 up. Whether a charge more positive than +1 is stable isn't known.", "At each structure's end our DFT code searched for a lower electronic state, with the net spin free. The atoms were held in that search, so it can miss a state that is lower only once they have moved. For the states that count it found none more than 0.03 eV lower.", "At a charge of +2 the defect was also relaxed from the structure and spin that it first had in HSE06, which gave no clearly lower state that it holds tightly. At a charge of +1 the defect was also relaxed from the structure and spin that it first had in HSE06, which gave no clearly lower state that it holds tightly. At a charge of +1 the defect was also relaxed from this hybrid's state at a charge of 0, with a further hole put on another O nearby, which gave the state that counts, whose gain on relaxing is from there. It takes the larger supercell's change at 0, whatever is said of its own charge.", "With r²SCAN, VASP also relaxed the states that are stable or nearly so in a larger supercell, of 160 atoms whose images lie 12.0 Å apart, and corrected them likewise. That changed their energies by −0.01 eV at −1 and −0.05 eV at −2. DD-RSH-CAM wasn't run in that cell, and its energies at those charges are given the same changes. Any other charge takes the change of the nearest one that was repeated without a trapped carrier. Where its own hole is spread and not trapped, that state takes the change of the one without it.", "As the Fermi level rises through the gap, the defect's charge seems to go from +2 to +1, then 0, then −1, then −2. (+2/+1) isn't settled, and came out 0.53 eV above the valence-band top and 7.55 eV below the conduction-band bottom. (+1/0) lies 1.89 eV above the valence-band top and 6.19 eV below the conduction-band bottom. (0/−1) lies 2.57 eV above the valence-band top and 5.51 eV below the conduction-band bottom. (−1/−2) lies 2.85 eV above the valence-band top and 5.23 eV below the conduction-band bottom.", "Counting from the valence-band top, the study from r²SCAN's energies, in HSE06's gap of 6.3 eV, has (0/−1) not settled; (−1/−2) at 2.12 eV. That puts (−1/−2) 4.14 eV below HSE06's conduction-band bottom. That study's energy at a charge of −1 isn't plain r²SCAN's, whose self-interaction tends to spread a carrier. The trapped hole's energy is taken from its orbital, as calculated in the same structure without that carrier.", "At a charge of −2, it has 8 O at 2.49 to 2.63 Å and 2 Al at 2.99 Å, where Y had 8 O at 2.30 to 2.46 Å and 2 Al at 3.00 Å. At a charge of −1, with one unpaired electron and 85% of the atoms' spin on one O, it has 8 O at 2.48 to 2.63 Å and 1 Al at 2.98 Å, where Y had 8 O at 2.30 to 2.46 Å and 1 Al at 3.00 Å. At a charge of 0, with two unpaired electrons and 85% of the atoms' spin on two O, it has 8 O at 2.46 to 2.62 Å, where Y had 8 O at 2.30 to 2.46 Å. At a charge of +1, with three unpaired electrons and 84% of the atoms' spin on three O, it has 8 O at 2.45 to 2.79 Å, where Y had 8 O at 2.30 to 2.46 Å. At a charge of +2, with two unpaired electrons and 70% of the atoms' spin on two O, it has 8 O at 2.34 to 2.72 Å, where Y had 8 O at 2.30 to 2.46 Å, and lies 0.4 Å off the site, and one O atom has moved 1.8 Å off its site, and two O have formed a bond of 1.30 Å.", "The defect's own relaxation in DD-RSH-CAM gained 0.63 eV at +2, 0.60 eV at +1, 1.12 eV at 0, 0.80 eV at −1 and 0.01 eV at −2. With self-interaction taken out, the study in r²SCAN traps a hole 2.12 eV from the valence-band top, at a charge of −1. Methods can differ by half an eV or more on such a carrier, even on one structure.", "At a charge of −1 the defect can capture an electron from the conduction-band bottom, which frees 5.23 eV. The atoms then move, by 2.4 amu^½ Å in mass-weighted distance, and give 1.51 eV to phonons, so the emission peaks at 3.72 eV. Of that relaxation, 0.39 eV is the correction for the cell's size, mostly for the ions' polarisation beyond it. The motion and its forces are only those within the cell. By the forces that set off that motion, the phonons' mean energy is 67 meV, and so the Huang–Rhys factor is 22. That makes the band 0.75 eV wide at half its height in the cold, and 0.81 eV at 300 K. The two states' parabolas cross 2.3 eV up, which is the classical barrier to capture without light. Any error in DD-RSH-CAM's gap passes into these energies. Stiff modes rule the phonons' mean energy, so the Huang–Rhys factor is a lower bound. This hybrid's light, as it's calculated here, wasn't checked against measurement.", "In our tests on oxides of Zn, Cd or main-group metals, DD-RSH-CAM's gap was usually wider than the measured one, in nine of them by 0.7 eV on average. So this gap may be too wide, and levels may lie nearer one edge or both than is given.", "The search can miss holes that are trapped on separate anions, and the hybrid was given a further start for them only where its notes say so, on one choice of atoms. So a state with several holes may lie lower than any here, by some tenths of an eV or more, which would move or add levels on the valence band's side.", "A further hole began with its spin parallel to the others. "]}, "run_times": ["HSE06 single point, with a search for lower states, in our DFT code, 2 runs (80 atoms): 169 to 205 s each on 8 vCPUs (AMD EPYC).", "HSE06 relaxation, with a search for lower states, in our DFT code, 11 runs (80 atoms): 130 to 3,566 s each on 8 vCPUs (AMD EPYC, Intel Xeon).", "HSE06 band edges of the host in our DFT code (80 atoms): 66 s on 16 vCPUs (AMD EPYC).", "HSE06 relaxation of the host's own cell in our DFT code (80 atoms): 94 s on 8 vCPUs (AMD EPYC).", "HSE06 band edges of the host in our DFT code (80 atoms): 434 s on 8 vCPUs (Intel Xeon).", "DD-RSH-CAM single point, with a search for lower states, in our DFT code, 2 runs (80 atoms): 220 to 325 s each on 8 vCPUs (AMD EPYC).", "DD-RSH-CAM relaxation, with a search for lower states, in our DFT code, 10 runs (80 atoms): 237 to 5,348 s each on 8 vCPUs (AMD EPYC, Intel Xeon).", "DD-RSH-CAM band edges of the host in our DFT code (80 atoms): 80 s on 16 vCPUs (AMD EPYC).", "DD-RSH-CAM relaxation of the host's own cell in our DFT code (80 atoms): 570 s on 8 vCPUs (Intel Xeon).", "DD-RSH-CAM band edges of the host in our DFT code (80 atoms): 540 s on 8 vCPUs (Intel Xeon).", "HSE06 single point of a reference in our DFT code, 2 runs (1 to 2 atoms): 16 to 32 s each on 8 vCPUs (AMD EPYC).", "r²SCAN single point, with a search for lower states, in our DFT code, 3 runs (80 atoms): 51 to 83 s each on 8 vCPUs (Intel Xeon).", "r²SCAN single point of a reference in our DFT code, 2 runs (1 to 2 atoms): 4 to 11 s each on 8 vCPUs (AMD EPYC, Intel Xeon)."]}